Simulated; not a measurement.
{"formula": "Cs2AgMnSe4", "space_group": "Fddd", "property": "electric field gradients and quadrupole couplings", "method": {"name": "r²SCAN+rVV10", "program": "dft", "known_error": "In our tests on 74 crystals, none a known magnet or with a U, 83 quadrupole couplings lay typically 10% from the measured ones, but small ones can be far off, and in four salts with nearly degenerate d orbitals Fe's Mössbauer splittings were mostly 1.6 to 3 times too large."}, "notes": ["The gradients are for atoms at rest. Vzz is the tensor's principal value of largest size. A coupling is the size of eQVzz/h, for the isotope's tabulated quadrupole moment Q (Stone, IAEA, INDC(NDS)-0833, 2021).", "The gradients are those of the magnetic state, whose order, uneven filling of the orbitals or slight distortion can give a site a gradient or an asymmetry that the structure's symmetry forbids. Where it makes a site's atoms differ, the largest is given. An NQR line leaves out the hyperfine field of that order, which would split it.", "The remaining notes are on the crystal's structure and ground state.", "r²SCAN+rVV10 can give a metal moments that are too large, or that the real one lacks, and can choose the wrong order."], "caution": "Some of these results are doubtful; see the notes after them.", "values": {"sites": {"Cs": {"Vzz_1e21_V_per_m2": 7.64, "asymmetry": 0.73, "isotope": "133Cs", "quadrupole_coupling_size_MHz": 0.634, "highest_NQR_line_MHz": 0.128}, "Ag": {"Vzz_1e21_V_per_m2": -3.63, "asymmetry": 0.22}, "Mn": {"Vzz_1e21_V_per_m2": 0.59, "asymmetry": 0.23, "Vzz_axis": "along a", "isotope": "55Mn", "quadrupole_coupling_size_MHz": 4.73, "highest_NQR_line_MHz": 1.4}, "Se": {"Vzz_1e21_V_per_m2": -17.8, "asymmetry": 0.84}}}, "structure": {"origin_choice": 2, "cell": {"a": 6.081, "b": 13.935, "c": 24.163}, "sites": [["Cs", "16g", 0.125, 0.125, 0.3044], ["Ag", "8a", 0.125, 0.125, 0.125], ["Mn", "8b", 0.125, 0.125, 0.625], ["Se", "32h", 0.0841, 0.2803, 0.8184]], "relaxed_in": "r²SCAN+rVV10", "starting_structure": "a calculated one from the Alexandria database"}, "ground_state": {"method": "r²SCAN+rVV10", "program": "dft", "energy_above_hull_meV_per_atom": 103, "magnetic_order": "ferromagnetic"}, "notes_on_the_results": {"notes": ["By Löwdin's projections, Mn's d orbitals hold 5.59 electrons, and dxy + dx²−y² − (dxz + dyz)/2 − dz² is −0.03, with z along the axis of Vzz. These counts move charge from anions to cations, so they compare only between sites with like neighbours, and to about 0.03 electron. A positive imbalance makes Vzz more positive, but uneven p orbitals, which aren't counted, often outweigh it.", "At Cs, Ag and Se, a coarser mesh of k-points may change the gradient by up to a quarter, or by 0.04 × 10²¹ V/m² where it is small.", "Where the asymmetry is near 1, Vzz's sign and axis say little.", "The remaining notes are on the crystal's structure and ground state.", "The gap depends on the magnetic order: on the k-points of the final runs in r²SCAN+rVV10, an order with opposed spins at +6.1 meV per Mn has a gap of about 0.3 eV, where the given order has none.", "The ground state's bands, in r²SCAN+rVV10, touch or overlap only slightly, and that functional can close a real gap."]}, "run_times": {"this_property": ["r²SCAN+rVV10 single point with electric field gradients, 2 runs (16 atoms, spin-polarised): 4.0 min (540 k-points) and 4.2 min (225 k-points) on 16 vCPUs (Intel Xeon).", "r²SCAN+rVV10 single point (16 atoms, 240 k-points, spin-polarised): 2.7 min on 16 vCPUs (Intel Xeon).", "Together these used 2.9 vCPU-hours."]}}